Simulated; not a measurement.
{"formula": "C28H20N2", "space_group": "P-1", "property": "refractive index and optical absorption", "method": {"name": "r²SCAN+rVV10 by independent particles, moved to HSE06's gap, without excitons, local fields, phonons or spin–orbit coupling", "program": "dft", "known_error": "In our tests on three crystals of molecules or rare-gas atoms the refractive index was 6 to 9% too high, partly because their relaxed cells are denser than the measured ones."}, "notes": ["Local fields, which are strong in a molecule or a molecular ion, would lower the index most along its bonds, and can halve the birefringence.", "The onsets rest on HSE06's gap, which is too narrow in such crystals, and leave out excitons, which lower a real edge and so take back much of that error, or reverse it. In our two tests, that gap lay 0.3 and 0.4 eV above the measured edge of absorption.", "Coordinates of k are in the reciprocal axes of the conventional cell."], "caution": "The crystal's structure or ground state is in some doubt; see the notes after the results.", "values": {"refractive_index_at_long_wavelengths": 2.04, "electronic_permittivity": 4.16, "refractive_index_at_589_nm": 2.47, "refractive_index_at_589_nm_by_polarisation": {"at 51° from a": 1.73, "at 47° from b": 2.21, "at 35° from c": 3.22}, "birefringence_at_long_wavelengths": 0.661, "birefringence_at_589_nm": 1.498, "abbe_number": null, "onset_of_direct_absorption_at_1_per_μm_eV": 2.29, "onset_above_band_gap_eV": 0.06, "onset_of_direct_absorption_at_10_per_μm_eV": 2.33, "direct_absorption_at_589_nm_per_μm": 0, "efficiency_of_an_ideal_solar_cell_0.5_μm_thick_by_direct_absorption_percent": 10.4}, "structure": {"cell": {"a": 6.746, "b": 8.821, "c": 9.249, "alpha": 67.18, "beta": 68.7, "gamma": 75.74}, "sites": [["C", "2i", 0.0302, 0.0559, 0.263], ["C", "2i", 0.0402, 0.6671, 0.9246], ["C", "2i", 0.0688, 0.838, 0.8509], ["C", "2i", 0.0957, 0.394, 0.1245], ["C", "2i", 0.1335, 0.562, 0.0494], ["C", "2i", 0.169, 0.1146, 0.3074], ["C", "2i", 0.1994, 0.2782, 0.2406], ["C", "2i", 0.2432, 0.6176, 0.2519], ["C", "2i", 0.2679, 0.6303, 0.0968], ["C", "2i", 0.3222, 0.6685, 0.4681], ["C", "2i", 0.3096, 0.2063, 0.7382], ["C", "2i", 0.3768, 0.6808, 0.3033], ["C", "2i", 0.4564, 0.7195, 0.5193], ["C", "2i", 0.4344, 0.2505, 0.8023], ["H", "2i", 0.0011, 0.9272, 0.3199], ["H", "2i", 0.112, 0.5552, 0.3507], ["H", "2i", 0.1711, 0.8848, 0.887], ["H", "2i", 0.1782, 0.6166, 0.5567], ["H", "2i", 0.1587, 0.1592, 0.8184], ["H", "2i", 0.251, 0.0306, 0.3953], ["H", "2i", 0.3048, 0.3209, 0.277], ["H", "2i", 0.3918, 0.7006, -0.0028], ["H", "2i", 0.3811, 0.235, 0.932], ["H", "2i", 0.414, 0.7092, 0.6475], ["N", "2i", 0.3595, 0.2206, 0.5798]], "relaxed_in": "r²SCAN+rVV10", "starting_structure": "a measured one from the Crystallography Open Database"}, "ground_state": {"method": "r²SCAN+rVV10", "program": "dft", "energy_above_hull_meV_per_atom": 199, "magnetic_order": "none"}, "notes_on_the_results": {"notes": ["Every transition is moved up by 0.52 eV, which makes the least direct gap 2.29 eV, as in HSE06. The band gap in HSE06 is 2.24 eV, and without phonons nothing is absorbed between the two.", "The transition across r²SCAN+rVV10's least direct gap, at the zone-boundary point k = (0.5, 0.5, 0), is weak: its Kane energy 2|p|²/m is 0.81 eV, as a mean over polarisations. The first transition at that point whose mean Kane energy is 1 eV or more lies 1.48 eV higher. But absorption is strong just above that gap, so the transition across the least direct gap doesn't describe the edge.", "Some polarisation reaches 1 per μm at 2.29 eV, and each has done so by 3.26 eV. But they don't all reach it at once until 3.62 eV.", "Up to 9 eV, the mean ε₂, smoothed by 0.1 eV, has 5 peaks, of which the lowest in energy and the most prominent are 6.4 at 2.4 eV, 5.7 at 3.9 eV, 3.9 at 4.5 eV and 3.3 at 5.9 eV.", "The mean index doesn't rise from 656 nm to 486, where it is 2.29 and 1.12, so it has no Abbe number.", "Sunlight (AM1.5G) offers 10.0 mA/cm² above the band gap of 2.24 eV, of which a film 500 nm thick on a mirror, with no reflection at its front, absorbs 5.9 by direct transitions. With only the radiative loss of a perfect absorber with that gap, a film's efficiency would be 10.4%.", "The remaining notes are on the crystal's structure and ground state.", "Its volume ends 7% smaller than in the measured structure from which it began. The calculation leaves out thermal and zero-point expansion.", "In our tests on crystals of molecules, so narrow a gap in r²SCAN+rVV10 was typically 25 to 40% narrower than HSE06's, which may itself be too narrow."]}, "run_times": {"this_property": ["HSE06 single point with band energies (50 atoms, 24 k-points, bands at 4 k-points): 42 s on 32 vCPUs (AMD EPYC).", "r²SCAN+rVV10 single point with independent-particle optics (50 atoms, 45 k-points, 188 bands, k·p interpolation between the k-points): 35 s on 16 vCPUs (AMD EPYC).", "r²SCAN+rVV10 single point with independent-particle optics (50 atoms, 45 k-points, 1 k-point for the optics, 64 empty bands): 24 s on 16 vCPUs (AMD EPYC).", "Together these used 38 vCPU-minutes."]}}